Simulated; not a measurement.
{"material": "amorphous SiO₂/largely crystalline HfO₂ with an oxide layer of 50% Ac and 50% Hg", "family": "dipole layers between amorphous silica and largely crystalline hafnia", "design": {"dopant": "Hg", "codopant": "Ac", "share": 50}, "added_cations_1e14_per_cm2": {"Ac": 3.63, "Hg": 3.63}, "method": "Learned potentials made this structure. NEP89 quenched the two films, and PET-MAD relaxed them, and then, with every mass set to 25 u, melted the middle of the stack at 5000 K, held it at 3200 K for 4.5 ps, cooled it to 1400 K in 9 ps and then to 100 K, and relaxed it. r²SCAN at 500 eV (PAW, Γ point, dipole correction) then relaxed it for up to 12 steps, towards 0.12 eV/Å. Atoms tagged 0 stayed where the potentials put them, and those tagged 2 moved as one body. The undoped stacks' and crystalline oxides' values were calculated beforehand in the DFT code, with the same PAW files. A threshold shift is the vacuum step of a blank, which is the same stack with a layer of HfO₂, less this stack's.", "check_against_measurements": "This method missed its check: for six elements, differences between mean shifts were 0.32 V off, where 0.25 was allowed and predicting no change gives 0.44. That supports a large change's direction, and not its size. The other quantities are unchecked. No measured shift was compared for Ac. No measured shift was compared for Hg.", "limits": "There is no silicon channel, gate metal or fixed charge, and the layer was put at the interface by hand. The potentials have no explicit long-range electrostatics. PET-MAD's energies favour large dipoles more than r²SCAN's do, so it probably exaggerates differences between layers. The slab's free faces can set its gap. The melt's height is fixed by an assumed volume for each oxide, which the added thickness mostly repeats.", "note": "This is one small glass. Its step scatters from glass to glass by 0.6 to 1.2 V, depending on the layer, so only the mean of many is a prediction. A state's shares are as the DFT code divides it among the atoms, and another division would give other shares.", "zero_of_the_shifts": "The blank only adds HfO₂ to HfO₂, which should shift nothing, yet its vacuum step lies 0.26 ± 0.05 V from that of the stack with no layer, for an unknown cause. So the zero of these shifts is unsure by about that much, and those from the blank were mostly more negative than the measured ones.", "r2SCAN": {"vacuum_step_hafnia_less_silica_eV": -0.549, "slab_gap_eV": 1.366, "highest_filled_state_shares": {"Si": 0.01, "O": 0.92, "Hf": 0.03, "Ac": 0.01, "Hg": 0.03}, "lowest_empty_state_shares": {"Si": 0.03, "O": 0.49, "Hf": 0.01, "Ac": 0.01, "Hg": 0.46}, "threshold_shift_V": -0.959, "largest_force_left_eV_per_angstrom": 2.011, "dopants": {"Ac": {"effective_coordination_number": 5.77, "oxygen_bond_angstrom": 2.5, "share_of_its_oxygens_on_Si": 0.47, "share_of_its_oxygens_on_Hf": 0.63}, "Hg": {"effective_coordination_number": 2.87, "oxygen_bond_angstrom": 2.151, "share_of_its_oxygens_on_Si": 0.82, "share_of_its_oxygens_on_Hf": 0.36}}, "Si_O_Si_bridges": 39, "oxygens_on_one_Si": 18, "O_O_bonds": 0}, "structure_from_the_learned_potentials": {"cell_angstrom": [10.5, 10.5, 30.0], "elements": "Si O O O O O O Si O Si O O Si O Si Si O O O O O O O Si O Si Si Si O Si O O Si O Si O O O Si Si O O O O O O Si Si O O O O O O Si Si O O O O O Si Si O O O O Si O Si O Si O Hf Hf O Hf Hf Hf O O Hf Hf O O Hf Hf O Hf O O O O O O O Hf O Hf Hf O O O Hf O O O O O O Hf O O Hf O O O Hf O O O Hf O O O Hf O Hf O O O O O O O Hf Hf O Hf Hf O O O O O Ac Hg O O O O O Hg Hg Ac O Hg O Ac O Ac O", "tags": "000101010101000101100110101010011100000101101001111000110010110010111110122221212221221211212122211112212211221111111222222112211121212112212111111111111111111111", "positions_angstrom": [[4.192, 7.309, 6.497], [10.113, 2.678, 7.173], [5.676, 0.878, 5.375], [3.696, 5.181, 12.476], [7.445, 2.252, 6.881], [3.494, 7.885, 12.432], [2.158, 2.069, 6.652], [5.875, 9.74, 11.454], [2.629, 6.923, 6.27], [2.764, 5.355, 17.037], [1.363, 6.406, 8.598], [1.93, 6.372, 11.056], [7.486, 5.762, 8.832], [6.693, 7.176, 8.718], [5.198, 10.013, 6.194], [8.36, 0.294, 10.045], [8.448, 8.192, 6.631], [7.771, 5.232, 10.339], [3.002, 9.816, 14.319], [10.499, 6.681, 6.23], [5.989, 3.708, 5.507], [3.418, 3.028, 10.805], [9.885, 6.867, 10.701], [3.377, 1.341, 7.447], [1.682, 9.869, 12.015], [1.363, 6.176, 6.97], [0.5, 0.522, 11.834], [5.959, 2.256, 6.257], [6.731, 9.22, 12.712], [1.162, 3.162, 7.333], [6.44, 9.789, 7.215], [9.214, 4.88, 12.607], [0.716, 6.113, 10.048], [9.624, 0.049, 11.05], [8.837, 1.728, 7.478], [5.156, 6.067, 6.138], [8.263, 9.516, 9.034], [6.666, 4.734, 7.877], [5.213, 7.354, 9.335], [9.24, 5.364, 11.102], [4.788, 8.552, 5.591], [5.056, 3.046, 13.008], [4.514, 6.313, 10.355], [4.737, 2.256, 7.357], [6.887, 0.379, 10.771], [1.644, 3.34, 8.889], [6.424, 5.077, 6.283], [7.895, 2.33, 16.148], [0.979, 9.118, 16.535], [2.435, 3.003, 13.272], [4.332, 4.305, 20.915], [8.926, 6.031, 8.148], [8.643, 1.626, 9.085], [3.774, 10.405, 6.863], [3.603, 3.539, 12.346], [8.856, 7.215, 16.083], [4.245, 7.67, 8.095], [7.83, 5.786, 5.783], [5.437, 8.676, 10.287], [1.404, 4.589, 6.647], [4.404, 10.299, 12.035], [3.132, 9.491, 12.728], [8.938, 6.659, 6.638], [8.978, 0.225, 6.866], [0.062, 1.097, 13.267], [2.813, 1.052, 8.945], [0.001, 4.639, 10.297], [2.271, 2.259, 9.928], [1.137, 1.689, 10.898], [3.43, 6.508, 11.582], [9.168, 2.719, 15.222], [8.029, 9.513, 7.423], [6.106, 9.322, 19.024], [9.568, 1.491, 24.198], [4.321, 9.324, 23.097], [0.822, 7.885, 24.622], [6.069, 1.489, 24.199], [0.803, 7.822, 18.084], [9.568, 6.74, 24.197], [2.745, 9.611, 18.594], [2.57, 8.208, 22.805], [7.818, 9.327, 23.1], [2.57, 6.737, 24.194], [6.356, 1.56, 18.872], [0.816, 5.445, 24.564], [0.82, 4.074, 23.096], [7.962, 8.238, 19.137], [7.814, 5.447, 24.571], [2.645, 0.191, 20.395], [9.901, 1.978, 19.787], [7.82, 2.639, 24.624], [0.849, 9.874, 21.002], [6.07, 2.96, 22.809], [7.791, 5.97, 15.973], [7.821, 7.888, 24.625], [4.319, 7.886, 24.623], [7.818, 4.077, 23.098], [4.453, 8.932, 16.847], [6.306, 5.266, 17.078], [6.092, 0.316, 20.464], [4.259, 9.357, 20.824], [2.57, 2.957, 22.804], [4.317, 2.636, 24.623], [2.676, 10.166, 16.328], [7.815, 0.198, 24.573], [9.558, 0.238, 22.613], [0.802, 4.66, 20.927], [7.483, 0.822, 15.588], [0.822, 2.636, 24.622], [2.565, 0.233, 22.612], [4.347, 8.298, 18.906], [4.379, 6.731, 20.232], [1.87, 7.227, 19.749], [2.609, 5.572, 20.461], [9.754, 7.114, 19.28], [7.676, 6.747, 20.579], [6.161, 6.785, 18.426], [0.82, 9.324, 23.096], [9.568, 8.212, 22.809], [6.065, 0.237, 22.613], [0.816, 0.195, 24.566], [4.319, 4.075, 23.096], [2.566, 5.483, 22.611], [2.154, 1.709, 19.226], [4.356, 1.35, 20.579], [6.07, 6.737, 24.198], [6.064, 5.486, 22.611], [6.041, 5.585, 20.4], [6.655, 3.372, 16.185], [7.765, 1.417, 20.926], [4.32, 0.194, 24.568], [9.526, 9.609, 18.859], [6.07, 8.21, 22.809], [7.854, 9.421, 20.929], [9.557, 5.487, 22.612], [7.968, 2.774, 19.448], [9.442, 5.519, 20.433], [9.569, 2.961, 22.809], [2.57, 1.488, 24.196], [9.532, 0.207, 20.511], [4.319, 5.444, 24.567], [6.358, 4.242, 18.837], [7.785, 4.228, 21.004], [2.554, 6.933, 17.273], [9.25, 4.377, 18.861], [9.809, 10.319, 15.21], [6.095, 10.011, 16.363], [2.569, 4.646, 18.561], [8.157, 8.329, 17.065], [9.043, 7.98, 14.656], [8.61, 2.119, 17.576], [1.25, 1.151, 16.196], [6.373, 4.85, 13.282], [7.145, 7.275, 13.303], [4.292, 2.691, 18.614], [1.762, 4.498, 16.099], [4.52, 2.146, 14.795], [4.023, 1.312, 16.544], [0.544, 2.854, 17.879], [4.355, 5.056, 16.677], [0.355, 3.752, 14.036], [10.26, 6.702, 16.722]]}, "structure_after_r2SCAN": {"cell_angstrom": [10.5, 10.5, 30.0], "elements": "Si O O O O O O Si O Si O O Si O Si Si O O O O O O O Si O Si Si Si O Si O O Si O Si O O O Si Si O O O O O O Si Si O O O O O O Si Si O O O O O Si Si O O O O Si O Si O Si O Hf Hf O Hf Hf Hf O O Hf Hf O O Hf Hf O Hf O O O O O O O Hf O Hf Hf O O O Hf O O O O O O Hf O O Hf O O O Hf O O O Hf O O O Hf O Hf O O O O O O O Hf Hf O Hf Hf O O O O O Ac Hg O O O O O Hg Hg Ac O Hg O Ac O Ac O", "tags": "000101010101000101100110101010011100000101101001111000110010110010111110122221212221221211212122211112212211221111111222222112211121212112212111111111111111111111", "positions_angstrom": [[4.192, 7.309, 6.497], [10.113, 2.678, 7.173], [5.676, 0.878, 5.375], [4.064, 5.092, 12.448], [7.445, 2.252, 6.881], [3.473, 7.727, 12.231], [2.158, 2.069, 6.652], [5.886, 9.599, 11.4], [2.629, 6.923, 6.27], [2.542, 4.961, 16.684], [1.363, 6.406, 8.598], [2.076, 5.87, 11.008], [7.486, 5.762, 8.832], [6.693, 7.176, 8.718], [5.198, 10.013, 6.194], [8.395, 0.273, 10.033], [8.448, 8.192, 6.631], [7.762, 5.307, 10.366], [2.756, 9.543, 14.078], [10.499, 6.681, 6.23], [5.989, 3.708, 5.507], [3.575, 3.032, 10.694], [10.067, 6.742, 10.823], [3.377, 1.341, 7.447], [1.832, 9.741, 11.606], [1.363, 6.176, 6.97], [0.637, 0.356, 11.651], [5.959, 2.256, 6.257], [6.679, 8.636, 12.445], [1.162, 3.162, 7.333], [6.44, 9.789, 7.215], [9.105, 4.707, 12.554], [0.804, 5.926, 10.044], [9.759, -0.009, 10.857], [8.837, 1.728, 7.478], [5.156, 6.067, 6.138], [8.263, 9.516, 9.034], [6.666, 4.734, 7.877], [5.213, 7.354, 9.335], [9.256, 5.303, 11.063], [4.788, 8.552, 5.591], [5.363, 2.854, 12.832], [4.62, 6.226, 10.29], [4.737, 2.256, 7.357], [6.994, 0.266, 10.918], [1.644, 3.34, 8.889], [6.424, 5.077, 6.283], [7.584, 1.867, 15.58], [0.693, 8.654, 16.131], [2.781, 2.874, 13.169], [4.009, 3.701, 20.468], [8.926, 6.031, 8.148], [8.643, 1.626, 9.085], [3.774, 10.405, 6.863], [3.936, 3.463, 12.243], [8.671, 6.697, 15.672], [4.245, 7.67, 8.095], [7.83, 5.786, 5.783], [5.33, 8.76, 10.131], [1.404, 4.589, 6.647], [4.494, 10.161, 12.113], [3.12, 9.314, 12.548], [8.938, 6.659, 6.638], [8.978, 0.225, 6.866], [0.182, 0.703, 13.135], [2.813, 1.052, 8.945], [-0.08, 4.519, 10.212], [2.341, 2.284, 9.925], [1.245, 1.734, 10.977], [3.537, 6.296, 11.518], [8.602, 2.451, 14.428], [8.029, 9.513, 7.423], [5.773, 8.717, 18.543], [9.242, 0.826, 23.719], [3.994, 8.659, 22.618], [0.495, 7.22, 24.143], [5.742, 0.824, 23.72], [0.405, 7.46, 17.841], [9.242, 6.075, 23.718], [2.31, 9.009, 18.184], [2.244, 7.543, 22.326], [7.491, 8.662, 22.622], [2.243, 6.072, 23.715], [6.082, 0.94, 18.342], [0.489, 4.78, 24.085], [0.493, 3.409, 22.617], [7.594, 7.592, 18.69], [7.488, 4.782, 24.092], [2.33, -0.406, 19.99], [9.535, 1.346, 19.265], [7.494, 1.974, 24.145], [0.523, 9.253, 20.526], [5.743, 2.295, 22.33], [7.466, 5.524, 15.266], [7.494, 7.224, 24.146], [3.992, 7.221, 24.144], [7.491, 3.412, 22.62], [4.108, 8.57, 16.427], [6.016, 4.78, 16.651], [5.793, -0.312, 19.98], [3.904, 8.707, 20.324], [2.243, 2.292, 22.325], [3.99, 1.971, 24.144], [2.319, 9.815, 16.075], [7.488, -0.467, 24.094], [9.231, -0.427, 22.134], [0.468, 4.003, 20.37], [7.106, 0.389, 15.024], [0.495, 1.971, 24.143], [2.238, -0.432, 22.133], [3.953, 7.728, 18.391], [4.072, 6.086, 19.612], [1.425, 6.66, 19.428], [2.26, 5.033, 20.036], [9.373, 6.52, 18.885], [7.305, 6.126, 20.15], [6.004, 6.275, 17.899], [0.493, 8.659, 22.617], [9.241, 7.547, 22.33], [5.738, -0.428, 22.134], [0.489, -0.47, 24.087], [3.992, 3.41, 22.617], [2.239, 4.818, 22.132], [1.852, 1.098, 18.806], [4.077, 0.715, 20.158], [5.743, 6.072, 23.719], [5.737, 4.821, 22.132], [5.702, 4.95, 19.989], [6.36, 2.931, 15.701], [7.444, 0.79, 20.428], [3.993, -0.47, 24.09], [9.339, 8.949, 18.359], [5.744, 7.545, 22.33], [7.563, 8.791, 20.413], [9.23, 4.822, 22.133], [7.653, 2.143, 18.927], [9.085, 4.903, 19.986], [9.242, 2.296, 22.33], [2.243, 0.823, 23.717], [9.221, -0.424, 20.032], [3.992, 4.779, 24.088], [6.038, 3.701, 18.349], [7.449, 3.567, 20.511], [2.434, 6.527, 17.035], [8.84, 3.826, 18.359], [9.546, 9.895, 15.004], [5.754, 9.628, 15.946], [2.31, 4.155, 18.138], [7.86, 7.781, 16.568], [8.969, 7.431, 14.231], [8.42, 1.605, 16.925], [0.871, 0.85, 15.789], [7.259, 3.856, 13.317], [7.166, 6.814, 13.337], [4.0, 2.19, 18.308], [1.532, 4.167, 15.707], [4.413, 1.761, 14.522], [3.672, 0.922, 16.202], [0.312, 2.489, 17.628], [4.109, 4.614, 16.26], [0.518, 3.071, 13.839], [9.983, 6.192, 16.412]]}, "run_times": ["melt and quench of 2 cells with the learned potential PET-MAD, 64 runs (162 atoms): 2,187 to 12,971 s each on 4 vCPUs (AMD EPYC, Intel Xeon).", "r²SCAN relaxation, 117 runs (162 atoms): 395 to 4,771 s each on 16 vCPUs (AMD EPYC, Intel Xeon).", "HSE06 single point (162 atoms): 1,364 s on 16 vCPUs (AMD EPYC)."]}